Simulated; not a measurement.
{"formula": "ScTi5", "space_group": "P-62m", "property": "optical response and colour of a metal", "method": {"name": "r²SCAN", "program": "dft", "known_error": "In our tests on 21 metals, its reflectance near 633 nm missed the measured one by 4 percentage points in the median, but by 19 to 28 in copper, TiN and AuAl₂, and in an earlier test by 38 in VN."}, "notes": ["The spectrum is that of independent particles, without local fields or spin–orbit coupling. The free electrons' damping isn't calculated, but taken as 0.1 eV. The transitions between bands are smeared by 0.1 eV, and their lifetimes, which would smooth peaks and dips, are left out.", "A reflectance is a flat surface's at normal incidence, and the colour is that of its mirror reflection in daylight. They and ε are means over polarisations. The film is free-standing and has that mean ε, and the sunlight is AM1.5G. The sphere is far smaller than the wavelength, and a value for a range is a mean over photon energy.", "These are the figures of the magnetic order that is given, and can change much with that order. The plasma energy and colour can be far off if the moments are false.", "The lowest plasmon is taken as the first energy at which ε₁ rises through zero with an ε₂ under 2, or under 5 if that zero is sharp. The strongest peak of energy loss can lie far higher. Over 8 eV ε₁ often grazes zero, so the plasmon can be many eV wide, and another zero could have counted. Its energy hasn't been tested against measurement."], "caution": "The crystal's structure or ground state is in some doubt; see the notes after the results.", "structure": {"cell": {"a": 5.202, "c": 4.684}, "sites": [["Sc", "1a", 0, 0, 0], ["Ti", "2c", "1/3", "2/3", 0], ["Ti", "3g", 0.3516, 0, 0.5]], "relaxed_in": "r²SCAN", "starting_structure": "a calculated one from the Open Quantum Materials Database"}, "values": {"unscreened_plasma_energy_of_free_electrons_eV": 2.69, "least_unscreened_plasma_energy_over_polarisations_eV": 2.49, "polarisation_of_plasmon_and_onset": "across c", "lowest_plasmon_eV": 8.95, "interband_onset_eV": null, "reflectance_percent": {"450 nm": 58, "550 nm": 61, "633 nm": 59, "650 nm": 59}, "permittivity_at_633_nm": {"ε1": 0.92, "ε2": 28}, "interband_ε2": {"0.5 eV": 47, "0.75 eV": 53, "1 eV": 36, "1.25 eV": 30, "1.5 eV": 28, "2 eV": 28, "3 eV": 15, "5 eV": 5.8}, "colour_CIELAB": {"L*": 82, "a*": -2, "b*": 2, "C*": 2}, "sunlight_absorbed_by_an_opaque_piece_percent": 41, "daylight_through_a_10_nm_film_percent": 16, "width_of_hyperbolic_range_eV": 0.0, "absorption_of_a_small_sphere_in_water_um2_per_um3": {"400 to 700 nm": 13, "700 to 1350 nm": 4.0}, "mean_interband_ε2_from_800_to_2500_nm": 38}, "ground_state": {"method": "r²SCAN", "program": "dft", "energy_above_hull_meV_per_atom": 49, "magnetic_order": "antiferromagnetic", "kind_of_order_is_decided_in_this_method": false}, "notes_on_the_results": {"notes": ["The free electrons' plasma energy is 2.69 eV (2.8 across c and 2.5 along c). The plasmon is given for light polarised across c, where the crystal conducts best. That polarisation's ε₁ first rises through zero at 0.55 eV, but with an ε₂ of 39 that is too damped to count as a plasmon. The lowest zero that is sharp, or has little loss, is the plasmon at 8.95 eV.", "Up to 8 eV, the mean ε₂ of the transitions between bands has a local peak of 6.4 at 7.0 eV. For light polarised across c, the ε₂ of the transitions between bands is already over 1 at 0.3 eV, the lowest energy that is looked at, so no onset is given. A clear window, in which it stays under 1 just above the plasmon, is looked for only where the plasmon lies under 5 eV.", "At 633 nm, by axis, ε is 3.5 + 29i across c and −4.3 + 28i along c. Depending on the polarisation, it reflects 58% across c and 62% along c, a contrast of 4 points.", "The absorption of a small sphere of it in water has no strong, clear peak between 0.5 and 5 eV, but rises to 72 μm² per μm³ by 5 eV. The sphere's plasmon needs ε₁ near −3.5 and a small ε₂.", "From 0.75 eV to 1.38 eV, ε₁ is negative for one polarisation and positive for another, and that is the widest of several such stretches. But to count as hyperbolic it has to be larger in size than ε₂ in both, and no such range is 0.05 eV wide. Within that stretch it comes nearest at 1.28 eV, where ε is 10 + 27i across c and −6.6 + 34i along c.", "The remaining notes are on the crystal's structure and ground state.", "The magnetic order is undecided, since the lowest states are too close to rank with confidence. DFT often gives a metal weak moments that the real one lacks, so this one's may not be real."]}, "run_times": {"this_property": ["r²SCAN single point with independent-particle optics (6 atoms, 1,100 k-points, 63 empty bands, k·p interpolation between the k-points, spin-polarised): 58 min on 4 vCPUs (AMD EPYC)."]}}